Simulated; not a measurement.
{"formula": "Sc7Rh2Se2", "space_group": "Imm2", "property": "Bader charges", "method": {"name": "r²SCAN, with Bader's analysis of the density", "program": "our DFT code", "known_error": "In our tests on over 100 crystals, our DFT code's and VASP's mean charges of an element differed by 0.01 e in the median, and by about 0.3 e at most, in perchlorates, where our DFT code's match a calculation with all the electrons."}, "notes": ["Sites are numbered by element in the order of the structure's list, and are given only where an element's atoms differ by 0.05 e or more.", "A Bader charge is not an oxidation state: in a salt it's usually smaller, and in an alloy it also counts how the atoms share the space.", "Our own script averages the atoms' charges, and gives any maximum of the density on a bond between two like atoms of a non-metal or metalloid to those atoms.", "Electrons between the atoms, as in an electride, count as an atom's unless the density has a maximum there."], "structure": {"cell": {"a": 3.655, "b": 14.118, "c": 8.634}, "sites": [["Sc", "2a", 0, 0, 0], ["Sc", "4d", 0, 0.1235, 0.4091], ["Sc", "4d", 0, 0.3182, 0.6261], ["Sc", "4d", 0, 0.3607, 0.2552], ["Rh", "4d", 0, 0.2383, 0.9331], ["Se", "2a", 0, 0, 0.6584], ["Se", "2b", 0, 0.5, 0.7557]], "relaxed_in": "r²SCAN", "starting_structure": "a calculated one, made by putting other elements into a structure from the Materials Project or the Crystallography Open Database and relaxing it with the learned potential PET-OMat"}, "values": {"mean_charges_e": {"Sc": 1.34, "Rh": -3.04, "Se": -1.65}, "charges_of_unlike_sites_e": {"Sc1": 1.05, "Sc2": 1.45, "Sc3": 1.32, "Sc4": 1.4, "Se1": -1.61, "Se2": -1.69}, "mean_basin_volumes_Å3": {"Sc": 13.4, "Rh": 35.2, "Se": 29.3}}, "ground_state": {"method": "r²SCAN", "program": "our DFT code", "energy_above_hull_meV_per_atom": 0, "magnetic_order": "none"}, "run_times": {"this_property": ["Our DFT code, r²SCAN single point with Bader charges (11 atoms, 432 k-points): 69 s on 4 vCPUs (AMD EPYC)."]}}